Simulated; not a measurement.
{"formula": "CoMoO3(SeO3)·H2O", "space_group": "P-1", "property": "altermagnetism and spin splitting", "method": {"name": "r²SCAN+U (U = 2.3 eV on Co and 2.7 eV on Mo)", "program": "dft", "known_error": "Its classing of a given order agreed with a second analysis for all 137 antiferromagnets in our tests, so it is as sure as the calculated order and structure."}, "notes": ["These values belong to the calculated collinear order, which may well not be the real one, and another order would have others.", "The remaining notes are on the crystal's structure and ground state.", "In our tests on oxides, the gap in r²SCAN with a U missed measured ones by 0.5 eV on average, and was about as often too wide as too narrow.", "r²SCAN+U can choose the wrong magnetic order, or give one to a crystal that really has none."], "structure": {"cell": {"a": 4.973, "b": 6.622, "c": 8.876, "alpha": 91.04, "beta": 97.75, "gamma": 110.07}, "sites": [["Co", "1a", 0, 0, 0], ["Co", "1h", 0.5, 0.5, 0.5], ["Mo", "2i", 0.2056, 0.9052, 0.6056], ["H", "2i", 0.3839, 0.3644, 0.1365], ["H", "2i", 0.4624, 0.7411, 0.9809], ["Se", "2i", 0.1405, 0.6885, 0.2415], ["O", "2i", 0.1459, 0.9583, 0.7864], ["O", "2i", 0.1636, 0.1897, 0.5103], ["O", "2i", 0.2153, 0.7839, 0.0735], ["O", "2i", 0.2687, 0.6619, 0.6048], ["O", "2i", 0.3341, 0.5261, 0.2776], ["O", "2i", 0.3677, 0.9145, 0.3712], ["O", "2i", 0.3571, 0.256, 0.0541]], "relaxed_in": "r²SCAN+U (U = 2.3 eV on Co and 2.7 eV on Mo)", "starting_structure": "a measured one from the Crystallography Open Database"}, "values": {"is_altermagnet": false, "largest_spin_moment_within_a_sphere_μB": 2.62}, "ground_state": {"method": "r²SCAN+U", "program": "dft", "energy_above_hull_meV_per_atom": 0, "magnetic_order": "antiferromagnetic"}, "notes_on_the_results": {"notes": ["In the calculated order, spins are parallel out to 5.26 Å, and opposed in all of the Co1–Co2 pairs at 5.89 Å and in all at 6.33 Å. An element's sites are numbered as they come in the structure. The real crystal's pattern can be another.", "It isn't an altermagnet, since a translation takes one spin's atoms to the other's, which makes the two spins' bands the same at every k-point. None of the orders that were searched is one."]}}